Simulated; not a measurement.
{"formula": "Rb2NiOsO6", "space_group": "P-3m1", "property": "effective masses", "method": {"name": "r²SCAN+U without spin–orbit coupling or phonons, as the bare bands' conductivity masses, averaged over each edge's carriers at 300 K", "program": "The DFT code and BoltzTraP2 26.3.1"}, "notes": ["A carrier's mass is the harmonic mean over directions.", "The distance to the next band is the least at one k-point, among the states within 0.1 eV of the edge.", "The masses are averaged over magnetic domains.", "Spin–orbit coupling on its heavy atoms can change the masses markedly.", "The moments are held in their order, which a real crystal may have lost at 300 K. Another order, even of nearly the same energy, can halve or double a heavy mass.", "These masses can depend strongly on the U, and with the same U two codes differed by a quarter in one of our tests. Real carriers in such a crystal may hop as small polarons, which are left out.", "The remaining notes are on the crystal's structure and ground state.", "In our tests on oxides of divalent Mn or Ni, the gap in r²SCAN with a U was mostly too narrow, by up to 1.8 eV.", "r²SCAN+U can choose the wrong magnetic order, or give one to a crystal that really has none."], "caution": "Some of these results are doubtful; see the notes after them.", "values": {"electron_mass_mₑ": 3.1, "electron_masses_by_direction_mₑ": {"in the ab plane": 48, "along c": 1.1}, "electron_density_of_states_mass_mₑ": 5.6, "effective_density_of_conduction_states_at_300_K_per_cm3": 3.3e+20, "distance_to_the_next_conduction_band_of_its_spin_eV": 0.16, "hole_mass_mₑ": 7.5, "hole_masses_by_direction_mₑ": {"in the ab plane": 11, "along c": 4.5}, "hole_density_of_states_mass_mₑ": 8.0, "effective_density_of_valence_states_at_300_K_per_cm3": 5.7e+20, "distance_to_the_next_valence_band_of_its_spin_eV": 0.0}, "structure": {"cell": {"a": 6.053, "c": 5.038}, "sites": [["Rb", "2d", "1/3", "2/3", 0.2334], ["Ni", "1a", 0, 0, 0], ["Os", "1b", 0, 0, 0.5], ["O", "6i", 0.1418, 0.8582, 0.7225]], "relaxed_in": "r²SCAN+U (U = 2.4 eV on Ni)", "starting_structure": "a calculated one from the Alexandria database"}, "ground_state": {"method": "r²SCAN+U", "program": "dft", "energy_above_hull_meV_per_atom": 158, "magnetic_order": "antiferromagnetic", "kind_of_order_is_decided_in_this_method": false}, "notes_on_the_results": {"notes": ["The gap of these bands, 0.95 eV, is well under HSE06's, 1.89, but HSE06 can overstate the gaps of such compounds, so either may be the nearer.", "The magnetic cell is twice as large as the crystal's primitive cell. That folds the bands, so the next band can be the same one, brought from another wavevector.", "The remaining notes are on the crystal's structure and ground state.", "The magnetic order is undecided, since the lowest states are too close to rank with confidence."], "on_the_method": {"known_error": "We have no test on magnets or on bands as narrow as its electrons' and holes', whose masses depend strongly on the functional and the U, and whose real carriers often hop as small polarons."}}, "run_times": {"this_property": ["r²SCAN+U single point with band energies, 5 runs (20 atoms, 126 k-points, spin-polarised): from 37 s (bands at 53 k-points) to 2.1 min (bands at 320 k-points) on 16 vCPUs, summing to 5.6 min.", "BoltzTraP2, band interpolation and Boltzmann transport (20 atoms, 18 bands, 564 irreducible k-points): 6 s on 4 vCPUs (AMD EPYC).", "Together these used 90 vCPU-minutes."]}}